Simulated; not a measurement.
{"formula": "La3Zn22", "space_group": "I4_1/amd", "property": "electric field gradients and quadrupole couplings", "method": {"name": "r²SCAN", "program": "dft", "known_error": "In our tests on 74 crystals, 83 quadrupole couplings of various elements lay typically 10% from the measured ones, and within 25% four times in five, though small ones can be far off."}, "caution": "Some of these results are doubtful; see the notes after them.", "structure": {"origin_choice": 2, "cell": {"a": 8.87, "c": 21.203}, "sites": [["La", "4a", 0, 0.75, 0.125], ["La", "8e", 0, 0.25, 0.2532], ["Zn", "8c", 0, 0, 0], ["Zn", "16h", 0, 0.0217, 0.3773], ["Zn", "16h", 0, 0.1009, 0.7353], ["Zn", "16h", 0, 0.1039, 0.1154], ["Zn", "32i", 0.2336, 0.0059, 0.1886]], "relaxed_in": "r²SCAN", "starting_structure": "a calculated one from the Materials Project"}, "values": {"sites": null}, "ground_state": {"method": "r²SCAN", "program": "dft", "energy_above_hull_meV_per_atom": 0, "magnetic_order": "none"}, "notes_on_the_results": {"notes": ["The gradients are for atoms at rest. Vzz is the tensor's principal value of largest size, in 10²¹ V/m², and η its asymmetry. C_Q is the size of eQVzz/h, for ¹³⁹La, which has spin 7/2 and Q = +206 mb (Stone, IAEA, INDC(NDS)-0833, 2021). A site's number counts its element's sites in the structure's order. None is given as a value, since a gradient at La didn't settle.", "The gradient at La1 didn't settle, since its Vzz of about +0.20 changes by 0.18 on a coarser mesh of k-points.", "At La2, Vzz = −1.39 at right angles to c (towards a neighbouring Zn) and η = 0.26, so ¹³⁹La has C_Q = 6.94 MHz and its highest NQR line at 1.48 MHz. A coarser mesh of k-points changes it by 13%.", "Vzz at other sites: Zn1 +2.16, Zn2 −2.24, Zn3 −2.74, Zn4 −2.57, Zn5 +1.47.", "At another element's site that isn't called unsure, a coarser mesh of k-points may change the gradient by up to a quarter, or by 0.04 × 10²¹ V/m² where it is small."]}, "run_times": {"this_property": ["r²SCAN single point with electric field gradients, 2 runs (50 atoms): 34 s (75 k-points) and 50 s (147 k-points) on 16 vCPUs (AMD EPYC)."]}}